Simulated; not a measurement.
{"formula": "KCu2InCl8", "space_group": "P-1", "property": "refractive index and optical absorption", "method": {"name": "r²SCAN+rVV10 by independent particles, moved to HSE06's gap, without excitons, local fields, phonons or spin–orbit coupling", "program": "dft", "known_error": "We have no test on magnets, and in our tests on 54 other crystals with direct gaps over 1.2 eV, it missed the refractive index measured below the gap by 3% on average."}, "notes": ["Spin–orbit coupling, which is left out, may change the gap and this spectrum.", "The onsets share the error of HSE06's gap. In our tests on 44 magnetic insulators of 3d metals, HSE06 missed the measured gap, mostly an edge of absorption, by 0.7 eV on average, and was usually too wide.", "The remaining notes are on the crystal's structure and ground state.", "Without a U, the gap in r²SCAN+rVV10 of a compound with moments on an open d shell can be several times too narrow.", "r²SCAN+rVV10 can choose the wrong magnetic order, or give one to a crystal that really has none."], "caution": "Some of these results are doubtful; see the notes after them.", "structure": {"cell": {"a": 6, "b": 7.898, "c": 8.03, "alpha": 105.26, "beta": 110.16, "gamma": 103.79}, "sites": [["K", "1a", 0, 0, 0], ["Cu", "2i", 0.38, 0.3072, 0.8031], ["In", "1f", 0.5, 0, 0.5], ["Cl", "2i", 0.0915, 0.7509, 0.2433], ["Cl", "2i", 0.3193, 0.2571, 0.491], ["Cl", "2i", 0.5224, 0.379, 0.1256], ["Cl", "2i", 0.358, 0.002, 0.7642]], "relaxed_in": "r²SCAN+rVV10", "starting_structure": "a calculated one from the Alexandria database"}, "values": {"refractive_index_at_long_wavelengths": 1.77, "electronic_permittivity": 3.13, "refractive_index_at_589_nm": 1.83, "refractive_index_at_589_nm_by_polarisation": {"at 16° from a": 1.68, "at 16° from c": 1.87, "at 28° from b": 1.92}, "birefringence_at_long_wavelengths": 0.179, "birefringence_at_589_nm": 0.235, "abbe_number": 14, "onset_of_direct_absorption_at_1_per_μm_eV": 3.04, "onset_above_band_gap_eV": 0.14, "onset_of_direct_absorption_at_10_per_μm_eV": 3.18, "direct_absorption_at_589_nm_per_μm": 0, "efficiency_of_an_ideal_solar_cell_0.5_μm_thick_by_direct_absorption_percent": 4.4}, "ground_state": {"method": "r²SCAN+rVV10", "program": "dft", "energy_above_hull_meV_per_atom": 53, "magnetic_order": "antiferromagnetic"}, "notes_on_the_results": {"notes": ["Every transition is moved up by 1.71 eV, which makes the least direct gap 2.91 eV, as in HSE06. That is also its band gap, to within 0.02 eV.", "The transition across r²SCAN+rVV10's least direct gap is forbidden or nearly so: its Kane energy 2|p|²/m is under 0.01 eV. No transition at that point up to 3.0 eV higher has a mean Kane energy of 1 eV.", "Some polarisation reaches 1 per μm at 2.93 eV, and at 5.59 eV all of them do, a spread of 2.66 eV. The first polarisation lies at 13° from b and the last at 16° from a, 77° apart.", "Up to 10 eV, the mean ε₂, smoothed by 0.1 eV, has peaks of 1.3 at 3.2 eV, 2.0 at 4.8 eV and 1.3 at 6.2 eV.", "Sunlight (AM1.5G) offers 2.5 mA/cm² above the band gap of 2.90 eV, of which a film 500 nm thick on a mirror, with no reflection at its front, absorbs 1.8. With only the radiative loss of a perfect absorber with that gap, a film's efficiency would be 4.4%. That is as uncertain as the absorption near the edge.", "The shift exceeds the gap that it corrects, so the strength of the absorption near the edge is uncertain. Where that absorption is strong, the index is uncertain too, even at long wavelengths. In a magnet one shift for all transitions is crude, and those within an ion's own shell, which colour many such crystals, are missing.", "The remaining notes are on the crystal's structure and ground state.", "The crystal's relaxation moved far from the starting structure."]}, "run_times": {"this_property": ["HSE06 single point with band energies (24 atoms, 18 k-points, bands at 9 k-points, spin-polarised): 86 s on 32 vCPUs (Intel Xeon).", "r²SCAN+rVV10 single point with independent-particle optics (24 atoms, 90 k-points, 231 bands, k·p interpolation between the k-points, spin-polarised): 3.5 min on 16 vCPUs (Intel Xeon).", "r²SCAN+rVV10 single point with independent-particle optics (24 atoms, 90 k-points, 1 k-point for the optics, 37 empty bands, spin-polarised): 92 s on 16 vCPUs (Intel Xeon).", "Together these used 2.1 vCPU-hours."]}}